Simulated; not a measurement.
{"series": "CH2NHC*, on the clean faces of conductors", "what_changes": "the face", "about": "These values are gathered from the members' own records, and the series may have further members that aren't given here. A pair of members is compared in the methods that have both. The methods disagree on it if two put it in opposite orders, each by more than any stated margin, and it's otherwise too close to tell if one is within that margin. Signs are counted likewise. A percentage is null where the mean size is within the margin. Agreement between methods doesn't show that they're right.", "quantities": [{"quantity": "the energy of 2 CH4(g) + NH3(g) → CH2NHC* + 4 H2(g), in eV", "methods_and_checks": ["Plane-wave PAW DFT. rev-vdW-DF2 made the structures and vibrations, from starts that learned potentials proposed, and r²SCAN+rVV10, optB88-vdW and RPBE are single points on those structures. optB88-vdW is close kin to rev-vdW-DF2, so their agreement shows little, and RPBE has no dispersion, so it binds large fragments too weakly. A star marks what is adsorbed. Each fragment is alone in its cell on a clean face, where a film that grows is crowded and rough. Energies are electronic, with no zero-point energy unless they say so. Against 9 binding energies of H, O and small molecules on Ru, Rh and Ir, derived from measurements, the mean absolute error was 0.33 eV (29% of the mean size) in rev-vdW-DF2, 0.49 (43%) in r²SCAN+rVV10, 0.33 (29%) in optB88-vdW and 0.29 (25%) in RPBE. In rev-vdW-DF2, all of them were too strong. RPBE's error is mostly that of NH₃ and two alkanes, which it binds too weakly or not at all. In rev-vdW-DF2, 7 differences between them of over 0.2 eV (0.61 on average) were 25% off, and 100% had the right sign. So rev-vdW-DF2 missed our pass mark (0.2 eV and 25%, with differences under 50% off and 85% right in sign). Trends between faces are barely tested. No measured case had a halogen, a precursor or a large ligand, or was on Mo or a compound."], "members": [{"member": "CoSi₂(110)", "rev-vdW-DF2": 2.68, "r²SCAN+rVV10": 2.93, "optB88-vdW": 2.64, "RPBE": 3.73}, {"member": "CoSi₂(111)", "rev-vdW-DF2": 2.73, "r²SCAN+rVV10": 2.91, "optB88-vdW": 2.74, "RPBE": 3.7}, {"member": "Ir(111)", "rev-vdW-DF2": 2.01, "r²SCAN+rVV10": 2.14, "optB88-vdW": 2.14, "RPBE": 3.29}, {"member": "Ni(111)", "rev-vdW-DF2": 2.76, "r²SCAN+rVV10": 3.19, "optB88-vdW": 2.79, "RPBE": 4.03}, {"member": "Ru(10-11)", "rev-vdW-DF2": 1.58, "r²SCAN+rVV10": 1.79, "optB88-vdW": 1.71, "RPBE": 2.87}, {"member": "δ-Ni₂Si(100)", "rev-vdW-DF2": 3.25, "r²SCAN+rVV10": 3.46, "optB88-vdW": 3.35, "RPBE": 4.44}], "agreement": {"margin": 0.05, "all methods but RPBE": {"on_each_member's_sign": {"agree": 6, "disagree": 0}, "on_each_pair's_order": {"agree": 13, "disagree": 0, "too_close_to_tell": 2}}, "all methods": {"on_each_member's_sign": {"agree": 6, "disagree": 0}, "on_each_pair's_order": {"agree": 13, "disagree": 0, "too_close_to_tell": 2}}, "r²SCAN+rVV10 against rev-vdW-DF2": {"on_each_member's_sign": {"agree": 6, "disagree": 0}, "on_each_pair's_order": {"agree": 13, "disagree": 0, "too_close_to_tell": 2}, "mean_difference": 0.235, "mean_absolute_difference_as_percent_of_the_mean_size": 9.4, "mean_absolute_difference_in_changes_between_members_as_percent_of_their_mean_size": 16.1}, "optB88-vdW against rev-vdW-DF2": {"on_each_member's_sign": {"agree": 6, "disagree": 0}, "on_each_pair's_order": {"agree": 13, "disagree": 0, "too_close_to_tell": 2}, "mean_difference": 0.06, "mean_absolute_difference_as_percent_of_the_mean_size": 2.9, "mean_absolute_difference_in_changes_between_members_as_percent_of_their_mean_size": 12.0}, "RPBE against rev-vdW-DF2": {"on_each_member's_sign": {"agree": 6, "disagree": 0}, "on_each_pair's_order": {"agree": 13, "disagree": 0, "too_close_to_tell": 2}, "mean_difference": 1.18, "mean_absolute_difference_as_percent_of_the_mean_size": 47.0, "mean_absolute_difference_in_changes_between_members_as_percent_of_their_mean_size": 22.3}}}]}